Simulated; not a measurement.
{"formula": "SrMo6S8", "space_group": "R-3", "property": "Bader charges", "method": {"name": "r²SCAN, with Bader's analysis of the density", "program": "our DFT code", "known_error": "In our tests on over 100 crystals, our DFT code's and VASP's mean charges of an element differed by 0.01 e in the median, and by about 0.3 e at most, in perchlorates, where our DFT code's match a calculation with all the electrons."}, "notes": ["Sites are numbered by element in the order of the structure's list, and are given only where an element's atoms differ by 0.05 e or more.", "A Bader charge is not an oxidation state: in a salt it's usually smaller, and in an alloy it also counts how the atoms share the space.", "Our own script averages the atoms' charges, and gives any maximum of the density on a bond between two like atoms of a non-metal or metalloid to those atoms.", "Electrons between the atoms, as in an electride, count as an atom's unless the density has a maximum there."], "caution": "The crystal's structure or ground state is in some doubt; see the notes after the results.", "structure": {"cell": {"a": 9.314, "c": 11.623}, "sites": [["Sr", "3a", 0, 0, 0], ["Mo", "18f", 0.0133, 0.1704, 0.4052], ["S", "6c", 0, 0, 0.2467], ["S", "18f", 0.0115, 0.3768, 0.2517]], "relaxed_in": "r²SCAN", "starting_structure": "a measured one from the Crystallography Open Database"}, "values": {"mean_charges_e": {"Sr": 1.59, "Mo": 1.03, "S": -0.97}, "charges_of_unlike_sites_e": {"S1": -0.9, "S2": -0.99}, "mean_basin_volumes_Å3": {"Sr": 19.0, "Mo": 13.3, "S": 24.0}}, "ground_state": {"method": "r²SCAN", "program": "our DFT code", "energy_above_hull_meV_per_atom": 0, "magnetic_order": "ferromagnetic"}, "notes_on_the_results": {"notes": ["The remaining notes are on the crystal's structure and ground state.", "DFT often gives a metal weak moments that the real one lacks, so this one's may not be real.", "The ground state's Fermi level lies about 0.4 eV below a gap of about 1.2 eV, with 2 holes between them for every 15 atoms."]}, "run_times": {"this_property": ["Our DFT code, r²SCAN single point with Bader charges (15 atoms, 324 k-points, spin-polarised): 24 s on 16 vCPUs (AMD EPYC)."]}}